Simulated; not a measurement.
{"material": "amorphous Hf₀.₉Zr₀.₁O₁.₇₁N₀.₁₉ on Si", "family": "amorphous insulators on silicon, germanium and other cubic channels", "design": {"channel": "Si", "host": "Hf", "guest": "Zr", "share": 0.1, "nitrogen": 0.1}, "what": "one periodic stack of amorphous Hf₀.₉Zr₀.₁O₁.₇₁N₀.₁₉ and Si(001), with two interfaces", "formula": "Hf35Zr4N10O79Si88", "method": "A stack is periodic, with two abrupt interfaces on Si(001), and has no native oxide, interlayer, hydrogen or fixed charge. The insulator has just enough extra anions to take the electrons of the faces' cut bonds. The insulator was melted and quenched between the faces by the learned potential PET-MAD, with every mass set to 25 u, under restraints that keep the channel whole, its back bonds free of anions, the anions apart and the film unpolarised. Then r²SCAN relaxed it for up to about eight steps at one k-point, with the channel's inner planes held, and lined up the two sides by the potentials at their atoms. The insulator's edges are medians over 6 cells of the glass alone, which PET-MAD quenched and r²SCAN relaxed. They are from PBE0 with 1/ε∞ of exact exchange, in one snapshot of PET-MAD's zero-point and 300 K vibrations. The channel's edges are HSE06's at r²SCAN's lattice, with the valence edge raised as spin–orbit coupling raises r²SCAN's. The code is our DFT code, but for the channel's lattice and spin–orbit shift and the glass's ε∞, which are VASP's.", "check_against_measurements": {"summary": "This method failed its check, against internal photoemission from one group on 12 channels and photoemission from seven groups on silicon. Between channels, a change in the insulator's conduction edge over the channel's valence edge was 0.68 eV off (root mean square), where 0.5 was allowed and predicting no change gives 0.70. A change of insulator was 0.69 eV off for electrons, against 0.64, and 0.87 for holes, against 0.92. Without silica, both were about twice as far off as predicting no change. Against internal photoemission, the conduction edges of insulators other than silica lay 0.5 eV too low on silicon, on average, and 0.5 eV too high on germanium. Barriers for holes were 0.7 eV too high on average, and Al₂O₃'s and HfO₂'s on silicon 0.9 to 2.3 eV too high. Nine of the alloy channels weren't compared, SiGe among them. The channel's gap, which the barrier for electrons subtracts, is unchecked, as are the density, the permittivity and the bonds.", "properties": {}}, "caveats": ["The potential feels no long-range field, and it sets where the ions near the interface end up, and so the interface's dipole. Melting eight pairs again in r²SCAN moved their mean barriers by up to 0.7 eV, and the standard errors leave that out.", "A stack has a gap if r²SCAN gives it over 0.3 eV at its one k-point. The others are averaged in, and the mean is unsound if they are the majority.", "By our own rule, a cell is partly crystallised if its cations' strongest Bragg peak is over half a perfect crystal's. Glassy ones have 0.15 to 0.4 of it, and some lie between.", "The hybrid's gaps of these glasses can miss those of real films by about 2 eV either way. Silica's is 9.9 eV against a measured 8.9 (Afanas'ev and Stesmans, 2000)."], "against_photoemission": "This very pair wasn't compared. In the check's HfO₂ on Si, the insulator's conduction edge over the channel's valence edge is 0.65 eV below the median of 3 series of measurements (whose values span 0.1 eV), and the barrier for holes is 1.12 eV above the median of 6 series of measurements (whose values span 0.6 eV). In the check's Hf₀.₉Si₀.₁O₂ on Si, the insulator's conduction edge over the channel's valence edge is 0.25 eV below one group's measured value, and the barrier for holes is 0.63 eV above one group's measured value. Nitrogen moves the valence edge, and this design may miss by another amount.", "this_stack": {"electron_barrier_ev": 1.455, "hole_barrier_ev": 2.571, "r2scan_gap_at_one_k_point_ev": 0.924}, "mean_of_all_stacks": {"electron_barrier_ev": 1.39, "hole_barrier_ev": 2.634, "percent_with_a_gap": 90.0}, "partly_crystallised": false, "strongest_bragg_peak_of_the_cations": 0.287, "mean_atom_of_the_channel_faces": {"bonds_to_insulator_anions": 1.938, "bonds_to_insulator_cations": 0.062, "bonds_along_the_face": 0.0, "share_with_under_four_bonds": 0.062}, "largest_force_left_ev_angstrom": 0.086, "quench_ps": 13.8, "structure_from_learned_potential": {"lattice_angstrom": [[10.88, 0.0, 0.0], [0.0, 10.88, 0.0], [0.0, 0.0, 30.318]], "sites_fractional": [["Si", 0.0322, 0.0187, 0.4454], ["Si", 0.2355, 0.2328, 0.4466], ["Si", 0.0006, 0.4681, 0.447], ["Si", 0.2807, 0.759, 0.4537], ["Si", 0.4791, 0.9728, 0.4469], ["Si", 0.7926, 0.261, 0.4596], ["Si", 0.53, 0.5236, 0.4461], ["Si", 0.7381, 0.7282, 0.4436], ["Si", 0.1254, 0.3616, 0.3987], ["Si", 0.3775, 0.1213, 0.404], ["Si", 0.133, 0.8637, 0.4067], ["Si", 0.3796, 0.6226, 0.4033], ["Si", 0.637, 0.3636, 0.41], ["Si", 0.8795, 0.1247, 0.4058], ["Si", 0.6232, 0.8685, 0.4019], ["Si", 0.885, 0.6154, 0.4046], ["Si", 0.9952, 0.2442, 0.3565], ["Si", 0.2495, 0.9974, 0.3597], ["Si", 0.0014, 0.7482, 0.3602], ["Si", 0.2504, 0.4985, 0.359], ["Si", 0.5043, 0.2507, 0.3614], ["Si", 0.7504, 0.0001, 0.3605], ["Si", 0.4979, 0.749, 0.3571], ["Si", 0.751, 0.4947, 0.3608], ["Si", 0.125, 0.125, 0.314], ["Si", 0.375, 0.375, 0.314], ["Si", 0.125, 0.625, 0.314], ["Si", 0.375, 0.875, 0.314], ["Si", 0.625, 0.125, 0.314], ["Si", 0.875, 0.375, 0.314], ["Si", 0.625, 0.625, 0.314], ["Si", 0.875, 0.875, 0.314], ["Si", 0.0, 0.0, 0.2691], ["Si", 0.25, 0.25, 0.2691], ["Si", 0.0, 0.5, 0.2691], ["Si", 0.25, 0.75, 0.2691], ["Si", 0.5, 0.0, 0.2691], ["Si", 0.75, 0.25, 0.2691], ["Si", 0.5, 0.5, 0.2691], ["Si", 0.75, 0.75, 0.2691], ["Si", 0.125, 0.375, 0.2243], ["Si", 0.375, 0.125, 0.2243], ["Si", 0.125, 0.875, 0.2243], ["Si", 0.375, 0.625, 0.2243], ["Si", 0.625, 0.375, 0.2243], ["Si", 0.875, 0.125, 0.2243], ["Si", 0.625, 0.875, 0.2243], ["Si", 0.875, 0.625, 0.2243], ["Si", 0.0, 0.25, 0.1794], ["Si", 0.25, 0.0, 0.1794], ["Si", 0.0, 0.75, 0.1794], ["Si", 0.25, 0.5, 0.1794], ["Si", 0.5, 0.25, 0.1794], ["Si", 0.75, 0.0, 0.1794], ["Si", 0.5, 0.75, 0.1794], ["Si", 0.75, 0.5, 0.1794], ["Si", 0.125, 0.125, 0.1346], ["Si", 0.375, 0.375, 0.1346], ["Si", 0.125, 0.625, 0.1346], ["Si", 0.375, 0.875, 0.1346], ["Si", 0.625, 0.125, 0.1346], ["Si", 0.875, 0.375, 0.1346], ["Si", 0.625, 0.625, 0.1346], ["Si", 0.875, 0.875, 0.1346], ["Si", 0.999, 0.998, 0.0869], ["Si", 0.2518, 0.251, 0.0892], ["Si", 0.0047, 0.4986, 0.0872], ["Si", 0.2444, 0.7548, 0.0874], ["Si", 0.5011, 0.9985, 0.0888], ["Si", 0.7555, 0.2433, 0.0901], ["Si", 0.4974, 0.5022, 0.0916], ["Si", 0.7554, 0.7458, 0.0901], ["Si", 0.123, 0.3669, 0.0401], ["Si", 0.3803, 0.1298, 0.0443], ["Si", 0.1269, 0.8798, 0.038], ["Si", 0.3754, 0.6305, 0.045], ["Si", 0.6308, 0.3777, 0.052], ["Si", 0.8654, 0.1145, 0.0403], ["Si", 0.6254, 0.8652, 0.0465], ["Si", 0.8851, 0.6297, 0.0426], ["Si", 0.0075, 0.2201, 0.9951], ["Si", 0.2356, 0.0373, 0.997], ["Si", 0.9789, 0.773, 0.9928], ["Si", 0.3001, 0.4579, 0.0103], ["Si", 0.507, 0.2665, 0.0028], ["Si", 0.7499, 0.9618, 0.994], ["Si", 0.524, 0.7278, 0.9997], ["Si", 0.7346, 0.517, 0.006], ["Hf", 0.8999, 0.5818, 0.5806], ["O", 0.724, 0.3493, 0.7034], ["Hf", 0.724, 0.949, 0.8781], ["N", 0.8453, 0.8367, 0.7339], ["O", 0.9814, 0.1078, 0.5907], ["O", 0.0698, 0.8973, 0.5701], ["Hf", 0.3245, 0.2253, 0.6752], ["Hf", 0.6201, 0.241, 0.7482], ["O", 0.8076, 0.2457, 0.6303], ["O", 0.3064, 0.0001, 0.7813], ["O", 0.6901, 0.1144, 0.6898], ["O", 0.6037, 0.5992, 0.7289], ["O", 0.2364, 0.0509, 0.6558], ["O", 0.8422, 0.5838, 0.7209], ["O", 0.8788, 0.4743, 0.7957], ["Hf", 0.2608, 0.5667, 0.8094], ["N", 0.0835, 0.5816, 0.7014], ["O", 0.2498, 0.6914, 0.5018], ["Zr", 0.8816, 0.2728, 0.5659], ["O", 0.931, 0.2633, 0.952], ["O", 0.5597, 0.0749, 0.7718], ["Hf", 0.4344, 0.0891, 0.8227], ["O", 0.7391, 0.705, 0.5631], ["O", 0.4487, 0.1405, 0.6374], ["O", 0.4689, 0.8106, 0.9601], ["O", 0.3217, 0.7355, 0.8385], ["N", 0.1384, 0.8294, 0.7626], ["Hf", 0.6363, 0.5703, 0.5337], ["Zr", 0.751, 0.6886, 0.7691], ["Hf", 0.6889, 0.522, 0.6786], ["O", 0.254, 0.5331, 0.5742], ["Hf", 0.2052, 0.9823, 0.7225], ["O", 0.7516, 0.432, 0.961], ["N", 0.7714, 0.1965, 0.51], ["Zr", 0.4654, 0.9574, 0.9194], ["Hf", 0.4984, 0.7467, 0.7059], ["O", 0.277, 0.3152, 0.4886], ["O", 0.984, 0.6916, 0.5358], ["Hf", 0.8925, 0.8533, 0.5343], ["O", 0.7588, 0.9522, 0.5623], ["O", 0.4598, 0.4888, 0.4934], ["O", 0.1435, 0.1164, 0.4652], ["O", 0.6552, 0.6236, 0.8251], ["Hf", 0.9373, 0.7155, 0.6782], ["Zr", 0.4176, 0.5386, 0.6223], ["O", 0.3315, 0.2331, 0.8159], ["N", 0.6174, 0.6081, 0.9856], ["O", 0.4772, 0.5915, 0.9106], ["O", 0.036, 0.2527, 0.531], ["O", 0.3395, 0.9785, 0.8662], ["O", 0.2226, 0.1751, 0.7279], ["O", 0.9948, 0.3612, 0.6805], ["O", 0.3528, 0.6439, 0.6692], ["O", 0.1006, 0.5028, 0.4851], ["Hf", 0.6755, 0.8323, 0.6157], ["O", 0.1223, 0.129, 0.9821], ["O", 0.0214, 0.7156, 0.9462], ["O", 0.558, 0.0772, 0.8741], ["O", 0.8105, 0.9727, 0.8163], ["Hf", 0.0041, 0.4331, 0.8444], ["O", 0.0946, 0.8428, 0.6773], ["O", 0.0558, 0.2504, 0.8441], ["Hf", 0.7234, 0.4541, 0.8392], ["O", 0.6009, 0.8161, 0.7612], ["Hf", 0.271, 0.4913, 0.5096], ["Hf", 0.6958, 0.964, 0.7354], ["O", 0.8931, 0.7183, 0.8118], ["O", 0.5806, 0.6711, 0.6471], ["O", 0.8897, 0.3779, 0.4647], ["Hf", 0.9643, 0.8743, 0.788], ["O", 0.4918, 0.602, 0.5688], ["O", 0.6723, 0.9834, 0.9475], ["O", 0.8412, 0.3129, 0.8573], ["O", 0.5406, 0.9436, 0.5901], ["N", 0.0566, 0.6461, 0.618], ["N", 0.6397, 0.6238, 0.4683], ["O", 0.2965, 0.816, 0.5983], ["O", 0.6355, 0.3822, 0.8911], ["N", 0.4082, 0.3821, 0.9808], ["O", 0.3772, 0.8708, 0.464], ["O", 0.8213, 0.8097, 0.894], ["O", 0.3442, 0.8657, 0.7044], ["Hf", 0.2241, 0.882, 0.8255], ["O", 0.8702, 0.8758, 0.9844], ["Hf", 0.9904, 0.4537, 0.7414], ["O", 0.3335, 0.6437, 0.7546], ["O", 0.2766, 0.3873, 0.6466], ["Hf", 0.1042, 0.4728, 0.6423], ["Hf", 0.7671, 0.2627, 0.9214], ["O", 0.9874, 0.4206, 0.5924], ["Hf", 0.0075, 0.965, 0.6345], ["N", 0.1369, 0.4288, 0.7863], ["Hf", 0.6431, 0.0804, 0.5395], ["Hf", 0.1622, 0.7259, 0.57], ["Hf", 0.2149, 0.7109, 0.712], ["Hf", 0.4941, 0.6711, 0.8549], ["O", 0.4139, 0.5136, 0.8304], ["O", 0.5619, 0.4233, 0.6396], ["O", 0.3213, 0.0151, 0.9545], ["O", 0.4784, 0.2718, 0.7066], ["Hf", 0.5553, 0.4647, 0.9442], ["O", 0.6339, 0.3505, 0.797], ["O", 0.9871, 0.0701, 0.6885], ["O", 0.9902, 0.9805, 0.4966], ["O", 0.1136, 0.5795, 0.8569], ["O", 0.6002, 0.2387, 0.9606], ["O", 0.6131, 0.8809, 0.68], ["O", 0.7893, 0.1436, 0.7595], ["Hf", 0.3609, 0.9862, 0.6067], ["Hf", 0.1031, 0.0898, 0.5396], ["O", 0.5609, 0.8402, 0.8741], ["O", 0.8204, 0.5968, 0.6405], ["Hf", 0.8782, 0.211, 0.6975], ["O", 0.8081, 0.8146, 0.4794], ["N", 0.8621, 0.8506, 0.633], ["Hf", 0.9638, 0.7051, 0.8826], ["O", 0.537, 0.0368, 0.49], ["O", 0.7731, 0.4566, 0.5528], ["O", 0.0599, 0.8508, 0.8514], ["O", 0.0461, 0.0563, 0.7943], ["O", 0.821, 0.1081, 0.8856], ["Hf", 0.8946, 0.1511, 0.8199], ["O", 0.2754, 0.0732, 0.5597], ["Hf", 0.1634, 0.2378, 0.7896], ["O", 0.6064, 0.2145, 0.5794], ["O", 0.8774, 0.5386, 0.8787], ["O", 0.975, 0.2666, 0.7562], ["Hf", 0.6169, 0.2373, 0.6433]]}, "structure_after_r2scan": {"lattice_angstrom": [[10.88, 0.0, 0.0], [0.0, 10.88, 0.0], [0.0, 0.0, 30.318]], "sites_fractional": [["Si", 0.0299, 0.0266, 0.4451], ["Si", 0.2336, 0.2397, 0.4468], ["Si", 0.9973, 0.4735, 0.4468], ["Si", 0.2788, 0.7663, 0.4533], ["Si", 0.4768, 0.9776, 0.4462], ["Si", 0.7889, 0.2692, 0.4592], ["Si", 0.527, 0.53, 0.4467], ["Si", 0.7352, 0.7338, 0.4431], ["Si", 0.1227, 0.3661, 0.3989], ["Si", 0.3755, 0.1263, 0.4043], ["Si", 0.1308, 0.8695, 0.4071], ["Si", 0.3762, 0.6266, 0.4037], ["Si", 0.6332, 0.3693, 0.4107], ["Si", 0.8766, 0.1304, 0.406], ["Si", 0.621, 0.873, 0.4017], ["Si", 0.8833, 0.6208, 0.405], ["Si", 0.9958, 0.2455, 0.3563], ["Si", 0.25, 0.9998, 0.3596], ["Si", 0.0019, 0.75, 0.36], ["Si", 0.2502, 0.4996, 0.3589], ["Si", 0.5047, 0.2527, 0.3612], ["Si", 0.7508, 0.0017, 0.3601], ["Si", 0.498, 0.7504, 0.357], ["Si", 0.7512, 0.4967, 0.3609], ["Si", 0.125, 0.125, 0.314], ["Si", 0.375, 0.375, 0.314], ["Si", 0.125, 0.625, 0.314], ["Si", 0.375, 0.875, 0.314], ["Si", 0.625, 0.125, 0.314], ["Si", 0.875, 0.375, 0.314], ["Si", 0.625, 0.625, 0.314], ["Si", 0.875, 0.875, 0.314], ["Si", 0.0, 0.0, 0.2691], ["Si", 0.25, 0.25, 0.2691], ["Si", 0.0, 0.5, 0.2691], ["Si", 0.25, 0.75, 0.2691], ["Si", 0.5, 0.0, 0.2691], ["Si", 0.75, 0.25, 0.2691], ["Si", 0.5, 0.5, 0.2691], ["Si", 0.75, 0.75, 0.2691], ["Si", 0.125, 0.375, 0.2243], ["Si", 0.375, 0.125, 0.2243], ["Si", 0.125, 0.875, 0.2243], ["Si", 0.375, 0.625, 0.2243], ["Si", 0.625, 0.375, 0.2243], ["Si", 0.875, 0.125, 0.2243], ["Si", 0.625, 0.875, 0.2243], ["Si", 0.875, 0.625, 0.2243], ["Si", 0.0, 0.25, 0.1794], ["Si", 0.25, 0.0, 0.1794], ["Si", 0.0, 0.75, 0.1794], ["Si", 0.25, 0.5, 0.1794], ["Si", 0.5, 0.25, 0.1794], ["Si", 0.75, 0.0, 0.1794], ["Si", 0.5, 0.75, 0.1794], ["Si", 0.75, 0.5, 0.1794], ["Si", 0.125, 0.125, 0.1346], ["Si", 0.375, 0.375, 0.1346], ["Si", 0.125, 0.625, 0.1346], ["Si", 0.375, 0.875, 0.1346], ["Si", 0.625, 0.125, 0.1346], ["Si", 0.875, 0.375, 0.1346], ["Si", 0.625, 0.625, 0.1346], ["Si", 0.875, 0.875, 0.1346], ["Si", 0.9968, 0.9992, 0.0872], ["Si", 0.2502, 0.2524, 0.0894], ["Si", 0.0029, 0.5003, 0.0879], ["Si", 0.2429, 0.7561, 0.0879], ["Si", 0.4988, 0.0005, 0.0893], ["Si", 0.7528, 0.246, 0.0903], ["Si", 0.495, 0.504, 0.0915], ["Si", 0.7538, 0.7479, 0.0902], ["Si", 0.1173, 0.3671, 0.0409], ["Si", 0.3774, 0.1307, 0.0445], ["Si", 0.1243, 0.8808, 0.0385], ["Si", 0.3732, 0.6351, 0.0447], ["Si", 0.6282, 0.3803, 0.0519], ["Si", 0.8607, 0.1164, 0.0411], ["Si", 0.6235, 0.8695, 0.0471], ["Si", 0.8837, 0.6311, 0.043], ["Si", 0.0013, 0.2212, 0.9964], ["Si", 0.2291, 0.0398, 0.9984], ["Si", 0.975, 0.7762, 0.9938], ["Si", 0.2946, 0.4603, 0.0122], ["Si", 0.5022, 0.2692, 0.0034], ["Si", 0.7479, 0.9664, 0.9948], ["Si", 0.5226, 0.7338, 0.0003], ["Si", 0.7316, 0.5218, 0.0066], ["Hf", 0.8908, 0.5944, 0.5806], ["O", 0.7122, 0.3657, 0.7046], ["Hf", 0.7146, 0.9582, 0.878], ["N", 0.8365, 0.849, 0.7346], ["O", 0.9679, 0.1185, 0.5902], ["O", 0.06, 0.9083, 0.57], ["Hf", 0.312, 0.2382, 0.6755], ["Hf", 0.607, 0.2543, 0.7479], ["O", 0.7958, 0.2622, 0.6307], ["O", 0.2971, 0.0106, 0.7825], ["O", 0.677, 0.1312, 0.6901], ["O", 0.593, 0.6157, 0.7285], ["O", 0.2266, 0.0614, 0.6561], ["O", 0.8312, 0.5985, 0.7217], ["O", 0.8647, 0.4857, 0.7962], ["Hf", 0.2511, 0.569, 0.8125], ["N", 0.072, 0.5942, 0.7016], ["O", 0.2452, 0.7007, 0.5016], ["Zr", 0.8719, 0.2854, 0.5661], ["O", 0.9225, 0.2636, 0.9535], ["O", 0.547, 0.0896, 0.7728], ["Hf", 0.4225, 0.1007, 0.8237], ["O", 0.7318, 0.7165, 0.5629], ["O", 0.4354, 0.1567, 0.6368], ["O", 0.4672, 0.8192, 0.9613], ["O", 0.3131, 0.7406, 0.8401], ["N", 0.1296, 0.8428, 0.7628], ["Hf", 0.627, 0.5813, 0.5339], ["Zr", 0.7405, 0.7015, 0.7699], ["Hf", 0.679, 0.5367, 0.6788], ["O", 0.2466, 0.5435, 0.5738], ["Hf", 0.1996, 0.9918, 0.7228], ["O", 0.7477, 0.4361, 0.9618], ["N", 0.7661, 0.2071, 0.5102], ["Zr", 0.458, 0.9655, 0.9206], ["Hf", 0.4962, 0.7661, 0.7043], ["O", 0.2748, 0.3243, 0.4885], ["O", 0.9764, 0.7034, 0.5358], ["Hf", 0.884, 0.8641, 0.5334], ["O", 0.7505, 0.9634, 0.562], ["O", 0.4585, 0.4983, 0.4951], ["O", 0.1396, 0.1247, 0.4658], ["O", 0.6434, 0.6339, 0.8259], ["Hf", 0.9278, 0.7287, 0.679], ["Zr", 0.4059, 0.552, 0.6223], ["O", 0.3154, 0.2423, 0.8184], ["N", 0.6179, 0.6156, 0.986], ["O", 0.4668, 0.6, 0.9139], ["O", 0.0292, 0.2663, 0.5322], ["O", 0.3322, 0.985, 0.8669], ["O", 0.2125, 0.1857, 0.7287], ["O", 0.9851, 0.3734, 0.6813], ["O", 0.3499, 0.6568, 0.6711], ["O", 0.0961, 0.5118, 0.4851], ["Hf", 0.6685, 0.8466, 0.6148], ["O", 0.1148, 0.1292, 0.9828], ["O", 0.016, 0.7211, 0.9465], ["O", 0.548, 0.0856, 0.875], ["O", 0.7963, 0.9834, 0.8154], ["Hf", 0.9908, 0.4431, 0.8452], ["O", 0.0853, 0.855, 0.6778], ["O", 0.0421, 0.2602, 0.8448], ["Hf", 0.7098, 0.4633, 0.8398], ["O", 0.5927, 0.8323, 0.7612], ["Hf", 0.2663, 0.5011, 0.5093], ["Hf", 0.6886, 0.9795, 0.7362], ["O", 0.8836, 0.7299, 0.8123], ["O", 0.5778, 0.6889, 0.6469], ["O", 0.8861, 0.3856, 0.4657], ["Hf", 0.9558, 0.8859, 0.7886], ["O", 0.485, 0.6162, 0.5702], ["O", 0.6706, 0.9911, 0.9484], ["O", 0.8296, 0.3243, 0.8582], ["O", 0.5305, 0.957, 0.5904], ["N", 0.049, 0.6574, 0.6176], ["N", 0.6369, 0.6304, 0.4681], ["O", 0.285, 0.8287, 0.5991], ["O", 0.6271, 0.3938, 0.8927], ["N", 0.4035, 0.386, 0.9829], ["O", 0.3772, 0.8755, 0.465], ["O", 0.816, 0.8226, 0.8944], ["O", 0.3382, 0.8768, 0.7057], ["Hf", 0.2182, 0.8879, 0.8263], ["O", 0.8665, 0.8783, 0.985], ["Hf", 0.9781, 0.4662, 0.7422], ["O", 0.3102, 0.6457, 0.7574], ["O", 0.2658, 0.4012, 0.6474], ["Hf", 0.093, 0.4842, 0.6425], ["Hf", 0.7584, 0.2709, 0.9226], ["O", 0.9759, 0.4322, 0.5932], ["Hf", 0.999, 0.9771, 0.6344], ["N", 0.1227, 0.4374, 0.7876], ["Hf", 0.6364, 0.0919, 0.5386], ["Hf", 0.1534, 0.7374, 0.5693], ["Hf", 0.2072, 0.7196, 0.7124], ["Hf", 0.4839, 0.6778, 0.8578], ["O", 0.4069, 0.5198, 0.833], ["O", 0.5509, 0.4382, 0.6398], ["O", 0.3119, 0.0185, 0.955], ["O", 0.4648, 0.2849, 0.7067], ["Hf", 0.5485, 0.473, 0.9462], ["O", 0.6199, 0.3582, 0.7984], ["O", 0.9704, 0.084, 0.6872], ["O", 0.9836, 0.9898, 0.496], ["O", 0.103, 0.5875, 0.8586], ["O", 0.5934, 0.2417, 0.9607], ["O", 0.6077, 0.8998, 0.6796], ["O", 0.7764, 0.1574, 0.7597], ["Hf", 0.3513, 0.9997, 0.6065], ["Hf", 0.0919, 0.1017, 0.5394], ["O", 0.5529, 0.8477, 0.8752], ["O", 0.8137, 0.6073, 0.641], ["Hf", 0.8657, 0.2259, 0.6973], ["O", 0.8013, 0.8238, 0.4789], ["N", 0.8537, 0.8623, 0.6338], ["Hf", 0.9557, 0.7149, 0.8833], ["O", 0.5335, 0.0446, 0.4892], ["O", 0.7632, 0.4685, 0.5532], ["O", 0.0538, 0.859, 0.8515], ["O", 0.0308, 0.0693, 0.7949], ["O", 0.8103, 0.1179, 0.8849], ["Hf", 0.8806, 0.1629, 0.8201], ["O", 0.2631, 0.0852, 0.5603], ["Hf", 0.1491, 0.2464, 0.7904], ["O", 0.5981, 0.2241, 0.5793], ["O", 0.866, 0.5508, 0.879], ["O", 0.9614, 0.2796, 0.7567], ["Hf", 0.6047, 0.2517, 0.6426]]}, "definitions": "The barrier for holes is the channel's valence edge less the insulator's, and that for electrons is the insulator's conduction edge less the channel's. By our own rule, the glass's valence edge passes over one filled level for every 20 anions, which in oxides usually puts it 0.2 to 0.7 eV under the highest, and with nitrogen can put it further. Its conduction edge passes over up to as many empty levels that are spread over fewer than ten atoms.", "run_times": ["r²SCAN and HSE06 on the channel's crystal in our DFT code (8 atoms): 26 s on 16 vCPUs (Intel Xeon).", "melt, quench and vibrations of the glass with PET-MAD, 6 runs (99 atoms): 2,649 to 2,935 s each on 4 vCPUs (AMD EPYC).", "r²SCAN relaxation of the glass in our DFT code, 6 runs (99 atoms): 264 to 1,214 s each on 16 vCPUs (AMD EPYC, Intel Xeon).", "levels of the glass in our DFT code, once with HSE06 and twice with dielectric-dependent PBE0, 6 runs (99 atoms): 706 to 851 s each on 16 vCPUs (AMD EPYC, Intel Xeon).", "melt and quench of the insulator on the channel with PET-MAD, 10 runs (216 atoms): 578 to 5,066 s each on 16 vCPUs (AMD EPYC, Intel Xeon).", "r²SCAN relaxation of the stack in our DFT code, 10 runs (216 atoms): 151 to 537 s each on 16 vCPUs (AMD EPYC, Intel Xeon)."]}